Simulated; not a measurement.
{"formula": "Y2CoSi", "space_group": "Amm2", "property": "magnetic ground state among collinear orders", "method": {"name": "r²SCAN", "program": "dft", "known_error": "On metals of V to Ni other than oxides and halides in our tests, it told rightly whether a magnet has a net moment or is an antiferromagnet in 82 of 96, made strong magnets' net moments 14% too large on average, and gave moments to 13 of 22 that have no magnetic order. Its competing phases and elements may have used any of our builds. Put on one zero, their energies agreed within 0.13 meV per atom in nine of ten, but about one magnetic run in fifty ended in another state."}, "notes": ["The moments are spins alone, and a site's is that within a sphere whose radius is about 0.4 of its atom's shortest bond.", "A label such as Y1 counts that element's sites, in the structure's order.", "Moments that are too large can reverse the polarisation's sign, as they do in iron.", "r²SCAN puts the magnetic metals Cr, Fe and Co too low in energy beside many of their compounds, so one that has been made can seem unstable, most of all where that element is among its competing phases.", "In our tests r²SCAN made most magnetic metals' net moments too large, a few by over half. A weak moment can be several times too large, and even a large one may not be real."], "caution": "Some of these results are doubtful; see the notes after them.", "structure": {"cell": {"a": 4.012, "b": 4.008, "c": 10.781}, "sites": [["Y", "2a", 0, 0, 0], ["Y", "2b", 0.5, 0, 0.2794], ["Co", "2a", 0, 0, 0.7065], ["Si", "2b", 0.5, 0, 0.574]], "relaxed_in": "r²SCAN", "starting_structure": "a calculated one from the Open Quantum Materials Database"}, "values": {"magnetic_order": "ferromagnetic", "kind_of_order_is_decided_in_this_method": true, "net_moment_μB_per_formula_unit": 0.88, "magnetisation_T": 0.12, "site_moments_μB": {"Y1": -0.08, "Y2": -0.15, "Co": 1.51}, "spin_polarisation_at_fermi_level_percent": -46, "list_of_orders": [{"order": "parallel spins", "energy_meV_per_magnetic_atom": 0}, {"order": "spins opposed in none of the Co–Co pairs at 4.01 Å and all at 5.75 Å", "energy_meV_per_magnetic_atom": 6.1}, {"order": "spins opposed in 1/4 of the Co–Co pairs at 4.01 Å and 1/4 at 5.75 Å", "energy_meV_per_magnetic_atom": 58}, {"order": "spins opposed in half of the Co–Co pairs at 4.01 Å and all at 5.75 Å", "energy_meV_per_magnetic_atom": 78}, {"order": "spins opposed in all of the Co–Co pairs at 4.01 Å and half at 5.75 Å", "energy_meV_per_magnetic_atom": 129}]}, "ground_state": {"method": "r²SCAN", "program": "dft", "energy_above_hull_meV_per_atom": 73}, "notes_on_the_results": {"notes": ["By their coarse meshes of k-points, the list's energies can be several meV off.", "The polarisation is averaged over about 0.1 eV, and is negative since it favours the minority spin.", "This is the lowest state found from eight collinear starts. The list's distances and energies, per Co, are from rougher runs with fewer k-points, on the structure relaxed from parallel spins. With the two compared states relaxed and with the full k-points, the best other state lies 4.0 meV per Co higher. The list leaves out further states, from +79 up."]}}